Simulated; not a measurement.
{"step": "Si• + H₂ → Si–H + H", "site": "a dangling bond on Si, backed by three Si (a centre of the Pb family)", "place": "0.6 Å into the Si from interface 4, the lower (110) face of Si under SiO₂", "stack": "HfO₂/SiO₂ on Si(110)", "series": ["the step X• + H₂ → X–H + H (X is the site's own atom), at the dangling bonds in a stack of HfO₂/SiO₂ on Si(110)"], "model": "The clean cell has 290 atoms and is 10.9 × 11.5 Å in the plane. It repeats 15 Å of Si, 5 Å of amorphous SiO₂, 10 Å of amorphous HfO₂ and 5 Å of amorphous SiO₂, with no vacuum. The cell is a periodic stack of 15 Å of Si(110), at its own r²SCAN lattice in the plane, and 10 Å of amorphous HfO₂, of about 8.9 g/cm³, with 5 Å of amorphous SiO₂ between them on each side. The channel's two faces have 20 Si–O and 4 Si–H bonds. The film has just enough oxygen to close every shell. The learned potentials NEP89 and PET-MAD melted the film and cooled it over about 160 ps, with restraints that kept the faces' chosen bonds, the layers and a small dipole, and kept it from crystallising. It was chosen from several such quenches for a clean gap and a weak field in the channel, in r²SCAN. r²SCAN made and undid 24 defects in it, to let it settle, and relaxed its atoms and its period. A real interface has many local structures, and this is only one model.", "method": "Plane-wave PAW DFT in our DFT code, with waves that fade out about a cutoff of 510 eV and end at 561, the one k-point (¼, ¼, ¼) and 0.01 eV of Gaussian smearing. A model of springs sketched routes for this step, with its possible partners and the sides from which they meet. A learned potential followed those, and proposed 3 routes. The meta-GGA r²SCAN took a single point at each one's top, and relaxed the ends of each, with all atoms free in a fixed lattice. It ran a climbing-image nudged elastic band of five inner images on 3 of them, and the one with about the lowest top is given, with a preference for the named bonds and for low ends. That path dipped under an end, so it was run again from the dip. The screened hybrid HSE06 then relaxed that route's ends and band again. The values in the double range-separated hybrid HISS and the long-range corrected hybrid LC-ωPBE are single points on HSE06's structures. The values in r²SCAN+rVV10 and the GGA RPBE are single points on r²SCAN's structures. The periodic images of each stage's fitted dipole are removed by this study's own model of layered dielectrics. Every functional's start, top and end were solved with a search for lower electronic states. This is one step at one site of one model, and another mechanism can be lower. The energies have no vibrations, tunnelling or temperature.", "known_errors": "Against 10 measured activation energies of H₂'s reaction with dangling bonds and of the H's loss, with zero-point terms, HSE06 was 0.35 eV off on average (16% of their size). That missed our marks, but beat predicting no change between like cases. The others' mean misses were: HISS 0.36 eV (17%), r²SCAN 0.39 eV (18%). At the Si and Ge of a channel, its barriers counted from H₂ in the gas were on average 0.33 eV too low (21%), and its energies to free an H atom 0.48 eV too high (18%). Some of the measured barriers count from H₂ dissolved in the oxide, which could move that first error by 0.1 eV (6%) either way. Those are all in Si, SiGe, SiC or SiO₂, and no other material's, passivant's or step's energy was checked. In 162 cases drawn at random, a wider search from another seed found a top over 0.1 eV lower in r²SCAN for 11, by up to 1.05 eV (65% of its barrier). In 124 cases, VASP's r²SCAN barrier on the same structures differed by 0.01 eV on average (0.9%). A site alone was relaxed once from the clean stack's structure, with no search for lower forms. ", "notes": ["In HSE06 and r²SCAN the H that is given off ends bonded to Si5, and not as a free atom."], "conventions": "The reaction energy is the end's less the start's. Each is this route's own local minimum, with the reactants or the products side by side, and their lowest form can lie well under it. Atoms keep their numbers in the clean stack, but for added ones and the site's own H, which follow those, and z runs across the layers. Each near atom is given in one periodic image, so a bond may cross the cell's edge. An IAO charge is an atom's charge in our DFT code's intrinsic atomic orbitals.", "bonds_in_HSE06": {"broken": ["Si5–Si17", "H291–H292"], "formed": ["Si5–H292", "Si12–H291"]}, "barrier_eV": {"HSE06": 0.96, "HISS": 1.14, "LC-ωPBE": 1.28, "r²SCAN": 0.88, "r²SCAN+rVV10": 0.88, "RPBE": 0.83}, "reverse_barrier_eV": {"HSE06": 0.94, "HISS": 1.2, "LC-ωPBE": 1.4, "r²SCAN": 0.83, "r²SCAN+rVV10": 0.83, "RPBE": 0.53}, "reaction_energy_eV": {"HSE06": 0.02, "HISS": -0.06, "LC-ωPBE": -0.12, "r²SCAN": 0.05, "r²SCAN+rVV10": 0.05, "RPBE": 0.3}, "eV over the neutral dangling bond alone and H₂ in the gas": {"start": {"HSE06": 0.07, "HISS": 0.03, "LC-ωPBE": 0.07, "r²SCAN": 0.02, "r²SCAN+rVV10": -0.07, "RPBE": 0.28}, "top": {"HSE06": 1.02, "HISS": 1.17, "LC-ωPBE": 1.35, "r²SCAN": 0.9, "r²SCAN+rVV10": 0.81, "RPBE": 1.11}, "end": {"HSE06": 0.08, "HISS": -0.03, "LC-ωPBE": -0.05, "r²SCAN": 0.07, "r²SCAN+rVV10": -0.03, "RPBE": 0.58}}, "eV over the neutral passivated site alone and a free H atom": {"start": {"HSE06": -1.03, "HISS": -1.01, "LC-ωPBE": -0.9, "r²SCAN": -1.22, "r²SCAN+rVV10": -1.29, "RPBE": -1.0}, "top": {"HSE06": -0.08, "HISS": 0.13, "LC-ωPBE": 0.38, "r²SCAN": -0.33, "r²SCAN+rVV10": -0.41, "RPBE": -0.18}, "end": {"HSE06": -1.02, "HISS": -1.07, "LC-ωPBE": -1.02, "r²SCAN": -1.17, "r²SCAN+rVV10": -1.24, "RPBE": -0.71}}, "reaction_energy_between_the_separated_parts_eV": {"HSE06": 1.1, "HISS": 1.04, "LC-ωPBE": 0.97, "r²SCAN": 1.24, "r²SCAN+rVV10": 1.22, "RPBE": 1.28}, "agreement_of_the_functionals": {"spread_of_the_barrier": "0.45 eV, or 47% of HSE06's barrier", "all_give_the_reaction_energy_one_sign": false}, "paths": {"HSE06": {"distance_along_it_angstrom": [0.0, 1.3, 2.88, 4.19, 5.63, 6.76, 7.76], "uncorrected_energy_eV": [0.0, 0.01, 0.05, 0.13, 0.96, 0.14, 0.01], "lengths_angstrom": {"Si5–Si17": [2.45, 2.45, 2.45, 2.45, 2.49, 2.89, 3.16], "Si5–H292": [4.71, 4.18, 3.33, 2.79, 1.86, 1.5, 1.49], "Si12–H291": [3.21, 2.85, 2.7, 2.44, 1.69, 1.49, 1.49], "H291–H292": [0.75, 0.75, 0.75, 0.75, 1.13, 2.43, 2.97]}}, "r²SCAN": {"distance_along_it_angstrom": [0.0, 1.41, 2.67, 3.8, 5.54, 6.62, 7.75], "uncorrected_energy_eV": [0.0, 0.02, 0.06, 0.1, 0.88, 0.2, 0.05], "lengths_angstrom": {"Si5–Si17": [2.45, 2.45, 2.45, 2.45, 2.5, 2.81, 3.17], "Si5–H292": [4.73, 4.03, 3.35, 2.97, 1.82, 1.51, 1.49], "Si12–H291": [3.24, 2.93, 2.76, 2.58, 1.71, 1.49, 1.49], "H291–H292": [0.75, 0.74, 0.75, 0.75, 1.1, 2.36, 2.99]}}}, "hydrogen's_vibrations_in_r²SCAN": {"moving_atoms_with_all_others_held": ["H291", "H292"], "harmonic_modes_per_cm": {"start": [118, 225, 269, 374, 563, 4357], "top": ["1302i", 472, 659, 875, 998, 1259], "end": [554, 584, 615, 715, 2076, 2112], "H₂ in the gas": [4437]}, "zero_point_energy_to_add_eV": {"barrier": {"H": -0.102, "D": -0.072}, "top_over_H₂_in_the_gas": {"H": -0.01, "D": -0.01}, "reverse_barrier": {"H": -0.148, "D": -0.105}, "reaction_energy": {"H": 0.047, "D": 0.033}}}, "rates": {"about": "Estimates as (kT/h) exp(−barrier/kT), with any zero-point term above, and with no entropy or tunnelling. They are for atoms that already lie as at that end, so the supply of a reactant isn't in them. A barrier under 0.15 eV has none, nor has a path with no top between its ends, or an end that is held or that lies over a dip. The isotope ratio is from the harmonic partition functions of the modes above. An error of 0.1 eV is a factor of 18 at 125 °C, and of 6 at 400 °C.", "forward at 125 °C": {"log10_per_second": {"HSE06": 2.1, "HISS": -0.2, "LC-ωPBE": -2.0, "r²SCAN": 3.1, "r²SCAN+rVV10": 3.1, "RPBE": 3.7}, "spread_in_decades": 5.7, "rate_over_that_with_D_for_every_moving_H": 4.6}, "forward at 400 °C": {"log10_per_second": {"HSE06": 6.7, "HISS": 5.4, "LC-ωPBE": 4.3, "r²SCAN": 7.3, "r²SCAN+rVV10": 7.3, "RPBE": 7.7}, "spread_in_decades": 3.4, "rate_over_that_with_D_for_every_moving_H": 2.9}, "reverse at 125 °C": {"log10_per_second": {"HSE06": 2.9, "HISS": -0.4, "LC-ωPBE": -2.9, "r²SCAN": 4.3, "r²SCAN+rVV10": 4.3, "RPBE": 8.1}, "spread_in_decades": 11.0, "rate_over_that_with_D_for_every_moving_H": 3.8}, "reverse at 400 °C": {"log10_per_second": {"HSE06": 7.2, "HISS": 5.3, "LC-ωPBE": 3.8, "r²SCAN": 8.0, "r²SCAN+rVV10": 8.0, "RPBE": 10.3}, "spread_in_decades": 6.5, "rate_over_that_with_D_for_every_moving_H": 2.2}}, "electrons_in_HSE06": {"gap of Si, eV": 1.13, "start": {"iao_charges": {"H291": 0.01, "H292": 0.02, "Si12": -0.11}, "hirshfeld_spins": {"Si12": 0.57}, "localised orbitals over the valence edge of Si": [{"eV": -0.16, "spin": "up", "filling": 1.0, "largest_shares": {"Si12": 0.31}}, {"eV": 1.28, "spin": "down", "filling": 0.0, "largest_shares": {"Si12": 0.38}}]}, "top": {"iao_charges": {"H291": -0.02, "H292": -0.04, "Si12": -0.01}, "hirshfeld_spins": {"Si12": 0.19, "H292": 0.15, "Si17": 0.11, "Si5": 0.09}, "localised orbitals over the valence edge of Si": [{"eV": 0.68, "spin": "down", "filling": 0.0, "largest_shares": {"H292": 0.16, "Si12": 0.12, "Si17": 0.1, "H291": 0.07}}]}, "end": {"iao_charges": {"H291": -0.06, "H292": -0.11, "Si12": 0.01}, "hirshfeld_spins": {"Si17": 0.44, "Si5": 0.09, "Si27": 0.07}, "localised orbitals over the valence edge of Si": [{"eV": 0.11, "spin": "up", "filling": 1.0, "largest_shares": {"Si17": 0.34, "H292": 0.1, "Si27": 0.07, "Si38": 0.06}}, {"eV": 1.36, "spin": "down", "filling": 0.0, "largest_shares": {"Si17": 0.27, "H292": 0.07, "Si27": 0.06, "Si38": 0.04}}]}}, "ends_in_HSE06": {"start": [{"atom": "H291", "bonds_angstrom": {"H292": 0.748}}, {"atom": "H292", "bonds_angstrom": {"H291": 0.748}}, {"atom": "Si12", "bonds_angstrom": {"Si21": 2.35, "Si11": 2.353, "Si10": 2.363}, "bond_angles_degrees": [109.1, 109.6, 119.2]}], "end": [{"atom": "H291", "bonds_angstrom": {"Si12": 1.493}}, {"atom": "H292", "bonds_angstrom": {"Si5": 1.492}}, {"atom": "Si12", "bonds_angstrom": {"H291": 1.493, "Si11": 2.363, "Si21": 2.38, "Si10": 2.392}, "bond_angles_degrees": [106.1, 107.2, 108.2, 108.9, 109.9, 116.2]}]}, "near_atoms_in_HSE06_angstrom": {"start": {"H292": [1.94, -0.2, -2.3], "H291": [2.66, -0.09, -2.45], "Si5": [-1.82, -1.14, 0.37], "O113": [-1.3, -1.44, -1.2], "Si17": [-0.3, -1.04, 2.28], "Si12": [2.55, 0.98, 0.57], "Si21": [1.08, 0.9, 2.4], "Si6": [-3.05, 0.91, 0.51], "O112": [-0.81, 3.06, -0.97], "Si16": [-0.34, 2.8, 2.42], "O115": [1.56, -3.44, -0.71], "Si11": [3.8, -1.01, 0.51], "Si24": [1.13, -2.94, 2.48], "Si7": [2.54, -3.04, 0.56], "Si1": [-3.11, -3.06, 0.74], "O139": [0.41, 0.53, -4.33], "Si214": [-1.18, 0.63, -4.2], "Si10": [3.68, 3.05, 0.54], "O273": [1.28, -2.27, -3.99], "O119": [4.86, -0.99, -0.74], "Si141": [-4.89, -0.2, -1.58], "Si32": [2.39, 0.89, 4.37], "Hf198": [1.81, -0.63, -5.05], "O118": [4.6, 3.47, -0.77], "Si23": [5.13, -1.03, 2.49], "O245": [3.69, -0.26, -4.77], "O147": [5.35, 0.4, -2.9], "Si22": [5.12, 2.86, 2.47], "Si134": [5.24, 0.04, -4.48]}, "top, those over 0.1 Å from the start": {"H292": [0.0, 0.0, 0.0], "H291": [0.98, 0.51, -0.23], "Si5": [-1.55, -0.98, 0.27], "O113": [-1.28, -1.52, -1.32], "Si17": [-0.22, -1.03, 2.38], "Si12": [2.43, 0.91, 0.54], "Si21": [1.14, 0.91, 2.51], "Si1": [-2.93, -2.9, 0.76], "O245": [3.64, -0.3, -4.62], "O147": [5.44, 0.48, -2.93]}, "end, those over 0.1 Å from the start": {"H292": [-0.29, -0.96, 0.53], "H291": [1.62, 0.99, -0.64], "Si5": [-1.68, -1.11, 0.01], "O113": [-1.37, -1.42, -1.58], "Si17": [-0.09, -0.99, 2.73], "Si21": [1.18, 0.97, 2.49], "Si6": [-2.97, 0.89, 0.45], "Si24": [1.22, -2.93, 2.55], "Si1": [-2.92, -2.99, 0.73], "O139": [0.3, 0.46, -4.37], "Si214": [-1.29, 0.63, -4.29], "Si32": [2.51, 0.93, 4.43], "O118": [4.69, 3.49, -0.69], "O245": [3.57, -0.29, -4.61], "O147": [5.39, 0.49, -2.96], "Si134": [5.14, 0.02, -4.49]}}, "other_routes_in_r²SCAN": ["Its top lies 0.23 eV over the given one's.", "Its top lies 0.23 eV over the given one's."], "run_times": ["r²SCAN relaxation in our DFT code (290 atoms): 198 s on 16 vCPUs (AMD EPYC).", "r²SCAN single point with a search for lower states in our DFT code, 5 runs (289 to 291 atoms): 184 to 248 s each on 32 vCPUs (AMD EPYC).", "sketches of the reaction's routes from a model of springs: 3 s on 2 vCPUs (AMD EPYC).", "searches for saddles and their ends with a learned potential, and not DFT (291 atoms): 34 s on one shared H100.", "r²SCAN single point in our DFT code, 3 runs (291 atoms): 168 to 211 s each on 16 vCPUs (AMD EPYC, Intel Xeon).", "r²SCAN relaxation of a reaction's end in our DFT code, 9 runs (289 to 291 atoms): 460 to 3,494 s each on 16 vCPUs (AMD EPYC, Intel Xeon).", "r²SCAN elastic band in our DFT code, 4 runs (291 atoms): 2,235 to 5,640 s each on 32 vCPUs (AMD EPYC, AMD EPYC 9755, Intel Xeon).", "HSE06 relaxation in our DFT code (290 atoms): 464 s on 32 vCPUs (AMD EPYC).", "HSE06 single point with a search for lower states in our DFT code (290 atoms): 86 s on one H200.", "HSE06 relaxation of a reaction's end in our DFT code, 2 runs (291 atoms): 1,148 to 1,750 s each on 32 vCPUs (AMD EPYC).", "HSE06 elastic band in our DFT code (291 atoms): 455 s on one H100.", "HSE06 single point with a search for lower states in our DFT code, 4 runs (289 to 291 atoms): 60 to 88 s each on one H100.", "HSE06 relaxation of a reaction's end in our DFT code (289 atoms): 45 s on one H100.", "HISS single point with a search for lower states in our DFT code, 4 runs (289 to 291 atoms): 78 to 113 s each on one H100.", "HISS single point with a search for lower states in our DFT code (290 atoms): 100 s on one H200.", "RPBE single point with a search for lower states in our DFT code, 5 runs (289 to 291 atoms): 107 to 297 s each on 32 vCPUs (AMD EPYC, Intel Xeon).", "r²SCAN+rVV10 single point with a search for lower states in our DFT code, 5 runs (289 to 291 atoms): 116 to 678 s each on 32 vCPUs (AMD EPYC, Intel Xeon).", "LC-ωPBE single point with a search for lower states in our DFT code, 4 runs (289 to 291 atoms): 146 to 221 s each on one H100.", "LC-ωPBE single point with a search for lower states in our DFT code (290 atoms): 151 s on one H200.", "r²SCAN displacements of hydrogen in our DFT code, 3 runs (291 atoms): 1,204 to 3,913 s each on 16 vCPUs (AMD EPYC, Intel Xeon)."]}